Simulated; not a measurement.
{"formula": "Hf2Co3Pt3", "space_group": "Pmmm", "property": "Bader charges", "method": {"name": "r²SCAN, with Bader's analysis of the density", "program": "our DFT code", "known_error": "In our tests on over 100 crystals, our DFT code's and VASP's mean charges of an element differed by 0.01 e in the median, and by about 0.3 e at most, in perchlorates, where our DFT code's match a calculation with all the electrons."}, "notes": ["Sites are numbered by element in the order of the structure's list, and are given only where an element's atoms differ by 0.05 e or more.", "A Bader charge is not an oxidation state: in a salt it's usually smaller, and in an alloy it also counts how the atoms share the space.", "Our own script averages the atoms' charges, and gives any maximum of the density on a bond between two like atoms of a non-metal or metalloid to those atoms.", "Electrons between the atoms, as in an electride, count as an atom's unless the density has a maximum there.", "The values leave out spin–orbit coupling.", "The remaining notes are on the crystal's structure and ground state.", "r²SCAN puts the magnetic metals Cr, Fe and Co too low in energy beside many of their compounds, so one that has been made can seem unstable, most of all where that element is among its competing phases.", "r²SCAN can give a metal moments that are too large, or that the real one lacks, and can choose the wrong order."], "structure": {"cell": {"a": 3.879, "b": 3.876, "c": 7.717}, "sites": [["Hf", "2q", 0, 0, 0.2396], ["Co", "1b", 0.5, 0, 0], ["Co", "1e", 0, 0.5, 0], ["Co", "1g", 0, 0.5, 0.5], ["Pt", "1d", 0.5, 0, 0.5], ["Pt", "2t", 0.5, 0.5, 0.2428]], "relaxed_in": "r²SCAN", "starting_structure": "a guess, made by putting other elements into a known structure and scaling its cell"}, "values": {"mean_charges_e": {"Hf": 1.78, "Co": -0.09, "Pt": -1.1}, "charges_of_unlike_sites_e": {"Co1": -0.19, "Co2": -0.2, "Co3": 0.13, "Pt1": -0.97, "Pt2": -1.17}, "mean_basin_volumes_Å3": {"Hf": 11.7, "Co": 12.1, "Pt": 18.8}}, "ground_state": {"method": "r²SCAN", "program": "our DFT code", "energy_above_hull_meV_per_atom": 60, "magnetic_order": "ferromagnetic"}, "run_times": {"this_property": ["Our DFT code, r²SCAN single point with Bader charges (8 atoms, 800 k-points, spin-polarised): 64 s on 16 vCPUs (AMD EPYC)."]}}